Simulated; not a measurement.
{"guest": "Sb", "face": "hexagonal MoSi₂(10-11)", "about": "Sb in place of Si, from the face inwards. That bears on whether it gathers at the face of a growing film of MoSi2, or is buried in it. The face was cut from the crystal with a = 4.61, c = 6.60 Å, with Si outermost.", "method": "Plane-wave PAW DFT in VASP 6.6.1, with its usual datasets at 450 eV. rev-vdW-DF2 made the structures, from the proposals of the learned potential PET-MAD. RPBE, BEEF-vdW and r²SCAN+rVV10 are single points on those, with all lengths scaled to each one's own lattice. The face is an ideal one, in a small cell with no other defect, and energies are electronic unless they say otherwise. The slab is Mo18Si40, 10.2 Å thick with its lowest 18 atoms held, in a cell of 0.71 nm² by 23.8 Å. Its k-mesh is 3×3 for structures and 4×4 shifted for energies, which are extrapolated from a Gaussian smearing of 0.2 eV, and have a dipole correction. The slab's runs have no spin, and each state was tested for a magnet from one start in rev-vdW-DF2. Against rev-vdW-DF2's, lengths are +0.5% in RPBE, +0.0% in BEEF-vdW, -0.5% in r²SCAN+rVV10. The guest is counted from SbH3 less 3/2 H2, in the gas, and the atom that it replaces from solid Si, which needn't be in equilibrium with this compound.", "search": "One Si atom was replaced in each of 4 of its planes. At each site, PET-MAD relaxed 32 starts up to 1.5 Å off the site, and DFT the lowest one or two that stayed within 2.4 Å of it and left the other atoms on theirs. Any structure in which whole planes of the film had slid was set aside, even if lower, since these values are for the unfaulted film. The guest may be lower between the atoms, on top of the face, or where a neighbour has filled the site, none of which is sought here, and nor is any barrier.", "known_errors": ["Our check against measurements, mostly quoted ones, had only lone atoms in pure metals, with no halogen and only two on a lattice site. It added the interstitials' zero-point energies. For the deepest H's energy against the enthalpy of solution in the bulk, in 14 cases (H), rev-vdW-DF2 was off by a mean 0.11 eV (24% of their mean size), and by 21% in the changes between them, which met our mark. The first figure is 42% in RPBE, 52% in BEEF-vdW and 23% in r²SCAN+rVV10. For the face's state against the deepest, beside the enthalpy of segregation, in 15 cases (C, S, Si and H), rev-vdW-DF2 was off by a mean 0.29 eV (23% of their mean size), and by 56% in the changes between them, which missed our mark. The first figure is 25% in RPBE, 25% in BEEF-vdW and 30% in r²SCAN+rVV10. Those on a lattice site were off by 0.70 eV (50%) and 0.75 eV (79%), against measurements that we had marked beforehand as weak.", "In random samples, the differences between a case's states and tops moved by a mean 0.01 eV (1% of their mean size) and at most 0.10 eV, in 174 cases, with two more k-points each way in rev-vdW-DF2. Lone atoms' formation energies then moved by a mean 0.01 eV (1% of their mean size) and at most 0.14 eV, in 171 cases. The Bader charges' grid wasn't tested.", "Our DFT code, a second code with its own datasets, differed on the energies between states and tops by a mean 0.02 eV (1% of their mean size) and at most 0.14 eV, in 122 cases, and in r²SCAN+rVV10 by a mean 0.02 eV (1% of their mean size) and at most 0.15 eV, in 122 cases. It didn't repeat the formation energies.", "On lattice sites, a larger slab moved those differences in rev-vdW-DF2 by a mean 0.11 eV (13% of their mean size) and at most 0.53 eV, in 18 cases, and the formation energies by a mean 0.09 eV (5% of their mean size) and at most 0.59 eV, in 20 cases.", "Between the atoms, a larger slab moved those differences in rev-vdW-DF2 by a mean 0.08 eV (4% of their mean size) and at most 0.37 eV, in 9 cases, and the formation energies by a mean 0.05 eV (4% of their mean size) and at most 0.20 eV, in 9 cases.", "With three times the starts, on the same potential, 1 of 119 states and 1 of 15 tops were new or over 0.05 eV lower."], "sites": [{"site_under_the_outermost_atoms_Å": 0.0, "the_guest_lies": "in the site", "formation_energy_eV": {"rev-vdW-DF2": -2.13, "RPBE": -1.65, "BEEF-vdW": -2.04, "r²SCAN+rVV10": -2.14, "range": "0.49 eV, 25% of their mean size", "signs": "agree"}, "energy_over_that_at_4.5_Å_eV": {"rev-vdW-DF2": -2.76, "RPBE": -2.83, "BEEF-vdW": -2.92, "r²SCAN+rVV10": -2.97, "range": "0.21 eV, 7% of their mean size", "signs": "agree"}, "in_rev-vdW-DF2": {"move_off_the_site_Å": 0.39, "height_over_the_clean_face's_outermost_atoms_Å": 0.39, "nearest_neighbours_Å": {"Si": [2.64, 2.98], "Mo": [2.85, 2.93, 2.96]}, "bader_charge_e": 0.0, "largest_move_of_a_film_atom_Å": 0.16, "it_and_its_neighbours_Å": "Sb 0.00 0.00 0.39; Si -2.54 -0.55 -0.06; Mo 1.28 -1.98 -1.21; Mo -1.13 -0.27 -2.31; Mo -0.05 2.49 -1.21; Si 1.33 0.46 -2.24"}}, {"site_under_the_outermost_atoms_Å": 0.6, "the_guest_lies": "in the site", "formation_energy_eV": {"rev-vdW-DF2": -1.85, "RPBE": -1.35, "BEEF-vdW": -1.72, "r²SCAN+rVV10": -1.79, "range": "0.50 eV, 30% of their mean size", "signs": "agree"}, "energy_over_that_at_4.5_Å_eV": {"rev-vdW-DF2": -2.48, "RPBE": -2.53, "BEEF-vdW": -2.6, "r²SCAN+rVV10": -2.63, "range": "0.15 eV, 6% of their mean size", "signs": "agree"}, "in_rev-vdW-DF2": {"move_off_the_site_Å": 0.59, "height_over_the_clean_face's_outermost_atoms_Å": 0.01, "nearest_neighbours_Å": {"Si": [2.75, 2.85, 3.07, 3.07], "Mo": [2.83, 2.96, 3.03]}, "bader_charge_e": 0.03, "largest_move_of_a_film_atom_Å": 0.09, "it_and_its_neighbours_Å": "Sb 0.00 0.00 0.01; Si 2.72 -0.41 -0.02; Mo -1.80 -1.79 -1.22; Si -1.68 0.62 -2.20; Mo 0.10 2.42 -1.69; Mo 1.45 -2.06 -1.67; Si 1.40 0.40 -2.69; Si -3.07 0.20 -0.03"}}, {"site_under_the_outermost_atoms_Å": 2.7, "the_guest_lies": "in the site", "formation_energy_eV": {"rev-vdW-DF2": 0.4, "RPBE": 0.95, "BEEF-vdW": 0.64, "r²SCAN+rVV10": 0.6, "range": "0.55 eV, 85% of their mean size", "signs": "agree"}, "energy_over_that_at_4.5_Å_eV": {"rev-vdW-DF2": -0.24, "RPBE": -0.24, "BEEF-vdW": -0.24, "r²SCAN+rVV10": -0.24, "range": "0.00 eV, 0% of their mean size", "signs": "agree"}, "in_rev-vdW-DF2": {"move_off_the_site_Å": 0.12, "height_over_the_clean_face's_outermost_atoms_Å": -2.61, "nearest_neighbours_Å": {"Mo": [2.61, 2.64, 2.72, 2.73, 2.91], "Si": [2.73, 2.78, 2.8, 2.87, 2.9, 3.02, 3.15]}, "bader_charge_e": -0.04, "largest_move_of_a_film_atom_Å": 0.42, "it_and_its_neighbours_Å": "Sb 0.00 0.00 -2.61; Mo 2.53 -0.59 -2.36; Mo -1.39 1.99 -1.59; Mo -1.78 0.62 -4.58; Mo -0.01 -2.53 -1.60; Si -1.86 -1.85 -3.35; Si -1.53 -0.50 -0.35; Si 0.02 2.40 -4.05; Si 1.16 1.68 -0.60; Si 1.38 -2.12 -4.02; Mo 1.38 0.35 -5.15; Si 1.23 -0.74 0.04; Si -3.12 0.19 -2.19"}}, {"site_under_the_outermost_atoms_Å": 4.5, "the_guest_lies": "in the site", "formation_energy_eV": {"rev-vdW-DF2": 0.63, "RPBE": 1.18, "BEEF-vdW": 0.88, "r²SCAN+rVV10": 0.84, "range": "0.55 eV, 62% of their mean size", "signs": "agree"}, "in_rev-vdW-DF2": {"move_off_the_site_Å": 0.06, "height_over_the_clean_face's_outermost_atoms_Å": -4.48, "nearest_neighbours_Å": {"Mo": [2.63, 2.67, 2.67, 2.71, 2.75], "Si": [2.71, 2.72, 2.77, 2.79, 2.84, 3.12, 3.21]}, "bader_charge_e": -0.03, "largest_move_of_a_film_atom_Å": 0.26, "it_and_its_neighbours_Å": "Sb 0.00 0.00 -4.48; Mo 2.51 0.78 -4.55; Mo -2.54 0.52 -5.13; Mo -1.46 -0.40 -2.27; Mo 1.34 -2.03 -5.67; Si -1.20 -1.60 -6.31; Si -0.09 -2.46 -3.31; Mo -0.01 2.47 -5.68; Si 1.07 0.35 -1.95; Si -1.45 2.10 -3.35; Si 1.37 0.49 -6.92; Si 2.40 -1.62 -3.32; Si -2.52 -1.93 -3.97"}}], "run_times": ["rev-vdW-DF2 single points on a crystal at several volumes in VASP, 2 runs (2 to 9 atoms): 395 to 502 s each on 16 vCPUs (AMD EPYC, Intel Xeon).", "RPBE single points on a crystal at several volumes in VASP, 2 runs (2 to 9 atoms): 23 to 166 s each on 16 vCPUs (AMD EPYC, Intel Xeon).", "BEEF-vdW single points on a crystal at several volumes in VASP, 2 runs (2 to 9 atoms): 395 to 733 s each on 16 vCPUs (AMD EPYC).", "r²SCAN+rVV10 single points on a crystal at several volumes in VASP, 2 runs (2 to 9 atoms): 367 to 584 s each on 16 vCPUs (AMD EPYC).", "a search with the learned potential PET-MAD, 5 runs (58 atoms): 48 to 88 s each on 16 vCPUs (AMD EPYC).", "rev-vdW-DF2 relaxation of a slab in VASP, with the learned potential PET-MAD choosing the steps, 6 runs (58 atoms): 350 to 929 s each on 16 vCPUs (AMD EPYC, Intel Xeon).", "rev-vdW-DF2 single point on a slab in VASP, with Bader's charges by critic2, 5 runs (58 atoms): 423 to 574 s each on 16 vCPUs (AMD EPYC, Intel Xeon).", "RPBE, BEEF-vdW and r²SCAN+rVV10 single points on a slab in VASP, 5 runs (58 atoms): 1,568 to 2,089 s each on 16 vCPUs (AMD EPYC, Intel Xeon).", "rev-vdW-DF2 test for spin in VASP, 5 runs (58 atoms): 991 to 1,112 s each on 16 vCPUs (AMD EPYC).", "rev-vdW-DF2 relaxation of a molecule, and its single points in four functionals, in VASP, 2 runs (2 to 4 atoms): 132 to 213 s each on 16 vCPUs (AMD EPYC)."]}